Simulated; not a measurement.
{"formula": "AgBiW2O8", "space_group": "I-4", "property": "band gap under pressure", "method": {"name": "r²SCAN, from cells of slightly less and more volume with the shape and atoms relaxed, at 0 K", "program": "dft", "known_error": "In our tests of r²SCAN on nine mostly stiff crystals without moments, the gap's dE/d ln V was on average 1.0 eV from the measured one and its dE/dP 7 meV per GPa, though a soft crystal's error per GPa can be many times that."}, "notes": ["The slopes leave out spin–orbit coupling, which can change them.", "The remaining notes are on the crystal's structure and ground state.", "r²SCAN puts Cu's and Ag's filled d levels too high, so such a compound's gap is typically 0.8 to 1.5 eV too narrow, and can close.", "With spin–orbit coupling a gap in r²SCAN is usually too narrow, so it needn't be nearer the real one than the gap without."], "values": {"gap_slope_with_pressure_meV_per_GPa": -22.9, "gap_slope_with_log_volume_eV": 2.06, "least_direct_gap_slope_with_log_volume_eV": 1.4, "hydrostatic_bulk_modulus_GPa": 90.0}, "structure": {"cell": {"a": 5.311, "c": 11.467}, "sites": [["Ag", "2a", 0, 0, 0], ["Bi", "2c", 0, 0.5, 0.25], ["W", "2b", 0, 0, 0.5], ["W", "2d", 0, 0.5, 0.75], ["O", "8g", 0.1457, 0.237, 0.4116], ["O", "8g", 0.1592, 0.7371, 0.8331]], "relaxed_in": "r²SCAN", "starting_structure": "a calculated one from the Open Quantum Materials Database"}, "ground_state": {"method": "r²SCAN", "program": "dft", "energy_above_hull_meV_per_atom": 11, "band_gap_eV": 2.76, "band_gap_with_spin_orbit_eV": 2.13, "magnetic_order": "none"}, "notes_on_the_results": {"notes": ["With 2% less and more volume (steps of 0.02 in ln V), and the shape and atoms relaxed, the pressure changes by +1.89 and −1.71 GPa, which is a bulk modulus of 90.0 GPa. Each 1% of volume changes a by 0.28% and c by 0.43%.", "The r²SCAN gap changes by −43 meV when squeezed and by +40 meV when stretched, so dE/d ln V is 2.06 eV and dE/dP is −22.9 meV per GPa.", "The least direct gap changes by −29 meV when squeezed and by +27 meV when stretched, so its dE/d ln V is 1.40 eV and its dE/dP is −15.6 meV per GPa.", "The remaining notes are on the crystal's structure and ground state.", "The crystal lies 11 meV per atom above another structure of this formula, one from the Materials Project in space group C2/m."]}, "run_times": {"this_property": ["r²SCAN relaxation in a fixed cell, 5 runs (12 atoms, 245 k-points): from 8 s (1 step) to 17 s (4 steps) on 16 vCPUs (AMD EPYC), summing to 57 s.", "r²SCAN single point with band energies, 3 runs (12 atoms, 75 k-points, bands at 27 k-points): 11 to 13 s each on 4 vCPUs (AMD EPYC), summing to 36 s.", "Together these used 18 vCPU-minutes."]}}